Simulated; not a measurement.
{"formula": "La3Cu2Sn2", "space_group": "Immm", "property": "magnetic ground state among collinear orders", "method": {"name": "r²SCAN", "program": "dft", "known_error": "On metals with no moment on V to Ni or in an f shell in our tests, it told rightly whether a magnet has a net moment or is an antiferromagnet in 4 of 7, gave moments to 7 of 18 that have no magnetic order, and made weak magnets' moments several times too large. Its competing phases and elements may have used any of our builds. Put on one zero, their energies agreed within 0.13 meV per atom in nine of ten, but about one magnetic run in fifty ended in another state."}, "notes": ["The moments are spins alone, and a site's is that within a sphere whose radius is about 0.4 of its atom's shortest bond.", "A label such as La2 counts that element's sites, in the structure's order.", "The values with spin–orbit coupling rest on a further run, with no atom moved and the spins started along c. All the others leave it out.", "The polarisation is averaged over about 0.1 eV."], "caution": "Some of these results are doubtful; see the notes after them.", "structure": {"cell": {"a": 4.463, "b": 4.538, "c": 19.081}, "sites": [["La", "2a", 0, 0, 0], ["La", "4j", 0.5, 0, 0.3185], ["Cu", "4i", 0, 0, 0.4371], ["Sn", "4j", 0.5, 0, 0.1379]], "relaxed_in": "r²SCAN", "starting_structure": "a calculated one from the Alexandria database"}, "values": {"magnetic_order": "ferromagnetic", "kind_of_order_is_decided_in_this_method": false, "net_moment_μB_per_formula_unit": 0.8, "magnetisation_T": 0.048, "site_moments_μB": {"La2": 0.13}, "spin_polarisation_at_fermi_level_percent": 43, "with_spin_orbit": {"net_spin_moment_μB_per_formula_unit": 0.8}, "without_it_on_the_same_k_points": {"net_spin_moment_μB_per_formula_unit": 0.81}, "list_of_orders": [{"order": "parallel spins", "energy_meV_per_magnetic_atom": 0}, {"order": "no moments", "energy_meV_per_magnetic_atom": 23}]}, "ground_state": {"method": "r²SCAN", "program": "dft", "energy_above_hull_meV_per_atom": 58}, "notes_on_the_results": {"notes": ["A rougher run with slight opposed spins ended close enough in energy to parallel spins that those may not be the lowest, so the kind of order isn't decided.", "By their coarse meshes of k-points, the list's energies can be several meV off.", "DFT often gives a metal weak moments that the real one lacks, so this one's may not be real.", "This is the lowest state found from seven collinear starts. The list's distances and energies, per magnetic atom, are from rougher runs with fewer k-points, on the structure relaxed from parallel spins. With the two compared states relaxed and with the full k-points, the best other state lies 12.6 meV per magnetic atom higher. One rougher run, whose opposed spins are slight within the atomic spheres, ended 5.3 meV per magnetic atom above parallel spins, and isn't counted among the other states. So parallel spins may lead by less or not at all. The atoms that count as magnetic here are 2/3 of the La."]}}